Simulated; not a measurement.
{"formula": "Ba2CaB6O12", "space_group": "R-3c", "property": "lattice thermal conductivity", "of": {"temperature_K": 600}, "method": {"name": "the phonons' Boltzmann equation with three-phonon, four-phonon and isotope scattering, and wave-like tunnelling between branches, on forces from r²SCAN", "program": "The DFT code, phono3py 4.13 and FourPhonon 1.3, with our own scripts for the force constants", "known_error": "In our tests near 300 K, some in PBEsol, crystals that were too anharmonic for this method or had imaginary modes came out at 0.3 to 4 times the measured value."}, "notes": ["The crystal is taken as perfectly ordered, and any mixing of its elements on one kind of site, as in a solid solution, would usually lower the conductivity, and greatly if their masses differ widely.", "An element's sites are numbered in the order in which the structure lists them.", "Wavevectors q are in the reciprocal axes of the conventional cell.", "The remaining notes are on the crystal's structure and ground state.", "The gap in r²SCAN is typically 20 to 30% too narrow, by our tests."], "caution": "Some of these results are doubtful; see the notes after them.", "values": {"conductivity_W_per_m_K": null}, "structure": {"cell": {"a": 7.153, "c": 35.59}, "sites": [["Ba", "12c", 0, 0, 0.1462], ["Ca", "6a", 0, 0, 0.25], ["B", "36f", 0.0457, 0.2184, 0.4582], ["O", "36f", 0.0024, 0.2507, 0.7937], ["O", "36f", 0.0437, 0.2107, 0.5428]], "relaxed_in": "r²SCAN", "starting_structure": "a calculated one from the Materials Cloud three-dimensional crystals database, as copied in the data set Massive Atomic Diversity"}, "ground_state": {"method": "r²SCAN", "program": "dft", "energy_above_hull_meV_per_atom": 0, "magnetic_order": "none"}, "notes_on_the_results": {"notes": ["The conductivity isn't settled, since the calculation gives its phonons a mean width of 13.6% of their frequencies, which is too wide for the method, whose limit is 8%. That width may be the method's error, since the crystal has stiff bonds, with phonons up to 1539 cm⁻¹, and where such bonds swing, as in a molecular ion, this method can overstate four-phonon scattering. Without four-phonon scattering, whose calculated rates are unsure once they are so high, the mean width would be 4.0%. The fitted force constants give no imaginary phonon.", "The solution itself came to 1.05 W/(m K), as a mean over directions. That and the figures below may be far off, and count as no values. In our tests, crystals that were too anharmonic mostly came out at 0.4 to 0.9 times their measured conductivities, but CuI at 4 times. The force constants were fitted to the forces in 34 randomly displaced supercells, with Born charges found by perturbation theory with r²SCAN.", "By direction, the solution came to 1.25 W/(m K) in the plane of a and b, and 0.64 along c.", "The heat capacity is 2.71 MJ/(m³ K). In displacements as large as classical thermal motion's, the cubic forces are 18% of the harmonic ones. The strongest bonds set that figure, which says little of a loosely held atom. Over all the modes, most of which carry little heat, the phonons' widths are on average 13.6% of their frequencies, and would be 4.0% without four-phonon scattering. Four-phonon collisions make 41% of the scattering of those that carry the heat.", "Half of the heat is carried by phonons below 49 cm⁻¹, and nine tenths below 145, in a spectrum that reaches 1539 and whose widest gap runs from 781 to 965. Half is carried by free paths of over 8.3 nm, in modes that hold 0.44% of the heat capacity. Half is carried by phonons that are faster than 3.2 km/s, and half by those that live longer than 2.4 ps. These medians follow whichever modes still carry the heat, so more scattering can raise them.", "By frequency, in steps of 50 cm⁻¹ from zero, the shares of the heat are 56, 32, 2, 3, 1, 1 and 2%, with 4% above 350. By branch, counted from the lowest at each wavevector, the first 6 carry 12, 26, 9, 18, 18 and 3%, and the other 120 together 14%.", "These are the 8 modes with the largest shares of the heat on this mesh of 147 wavevectors, each with its number of equivalent wavevectors, its frequency, speed and lifetime, and their joint share: branch 2 at q = (1/7, 0, 0), ×6, 29 cm⁻¹, 3.6 km/s, 9.8 ps, 11.8%; branch 5 at q = (1/7, 0, 1), ×6, 53 cm⁻¹, 4.9 km/s, 3.0 ps, 7.1%; branch 4 at q = (0, 1/7, 1), ×6, 50 cm⁻¹, 5.0 km/s, 2.8 ps, 6.8%; branch 5 at q = (0, 0, 1), a wave that triples the cell, ×2, 37 cm⁻¹, 3.7 km/s, 8.8 ps, 5.7%; branch 2 at q = (1/7, 0, 1), ×6, 35 cm⁻¹, 2.9 km/s, 5.5 ps, 4.8%; branch 4 at q = (1/7, 0, 0), ×6, 49 cm⁻¹, 6.0 km/s, 1.4 ps, 4.6%; branch 1 at q = (1/7, 0, 1), ×6, 28 cm⁻¹, 3.3 km/s, 3.5 ps, 4.0%; branch 2 at q = (1/7, 1/7, 0), ×6, 47 cm⁻¹, 3.0 km/s, 3.5 ps, 2.4%. The modes nearest Γ also stand for the longer waves that the mesh misses, so their shares, and those of the lowest frequencies, depend on the mesh. The four-phonon rates are sampled at random, so the lifetime and share of a mode that is scattered mostly that way can be far off.", "It would be 64% higher without four-phonon scattering, 1% higher with one isotope of each element, and the same by relaxation times. Tunnelling between modes gives 48% of it, or 0.51 W/(m K), which is left out of the shares of the heat above. Our own correction for the longest sound waves, which phono3py's mesh samples poorly, gives 10% of the conductivity. In grains of 100 nm, whose walls scatter every phonon, it is 0.98 W/(m K), or 93% as much. Of the heat in those grains, tunnelling aside, half is carried below 50 cm⁻¹ and nine tenths below 170, and the lowest three branches carry 46%. With the bulk crystal's tunnelling, the conductivity within such a grain is 1.18 W/(m K) along a, 1.18 along b and 0.59 along c. Tunnelling isn't calculated again for the mean values without four-phonon scattering, with one isotope of each element and in grains, but is held at 0.51 W/(m K).", "By the fitted force constants, the lowest optical mode at Γ is 37 cm⁻¹, moving the atoms mostly perpendicular to c, with 60% of its kinetic energy on Ba and 30% on O (15% on O2 and 15% on O1); and the lowest mode of the waves that double the cell, at q = (0, 0, 3/2), is 19 cm⁻¹, moving the atoms mostly perpendicular to c, with 50% of its kinetic energy on Ba, 34% on O (17% on O2 and 17% on O1) and 11% on B. Under 40 cm⁻¹ the fit can be off by tens of cm⁻¹, and can hide a weak instability.", "At 600 K its phonons are strongly damped. Heat then also shifts their frequencies, which is left out, and can change the value by a third or more. The widths and the four-phonon share may be too high, and the conductivity too low, since the crystal has stiff bonds, with phonons up to 1539 cm⁻¹, and where such bonds swing, as in a molecular ion, this method can overstate four-phonon scattering.", "A separate calculation of its harmonic spectrum, by frozen waves, found no imaginary mode at its own wavevectors."]}, "run_times": {"this_property": ["Drawing of randomly displaced supercells: 3 s on 4 vCPUs (AMD EPYC).", "r²SCAN single point, 36 runs: from 8 s (126 atoms, 2 k-points) to 64 s (210 atoms, 6 k-points) on 16 vCPUs (AMD EPYC), summing to 11 min.", "r²SCAN single point, 2 runs (126 atoms, 1 k-point): 19 to 20 s each on 4 vCPUs (AMD EPYC).", "r²SCAN DFPT permittivity and Born charges with their ground state (42 atoms, 25 k-points, further k-points of its own for the field's response): 23 s on 16 vCPUs (AMD EPYC).", "phono3py and FourPhonon, phonon Boltzmann transport with three-phonon scattering and randomly sampled four-phonon processes, after a fit of force constants to given forces (42 atoms, 147 three-phonon q-points): 6.3 min on 16 vCPUs (AMD EPYC).", "Together these used 4.9 vCPU-hours."]}}